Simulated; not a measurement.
{"formula": "BiCuPdS3", "space_group": "P2_12_12_1", "property": "surface energy and band edges", "of": {"face": "(0 1 0)", "termination": "BiCuPdS3, with BiCuPdS3 at 1.92 Å beneath it as cut", "pattern": "1 of 2 that end so"}, "method": {"name": "r²SCAN on a slab, with HSE06 for the band edges that are marked so", "program": "dft", "known_error": "In our tests on ten faces, ionisation energies were on average 0.4 eV off in HSE06 and 0.8 in r²SCAN, and up to 1.1 and 1.7 too low (MgO), and seven faces' affinities 0.3 and 0.4 eV off on average, and up to 0.9 and 1.2; the surface energy is untested."}, "notes": ["The band edges are the crystal's own, and leave out the face's states in the gap.", "The cut breaks 3.1 Bi–S (2.64 Å), 3.1 Cu–S (2.28 Å) and 3.1 Pd–S (2.35 Å) bonds per nm², besides 3.1 Bi–Pd (3.25 Å) contacts, for the two new faces together.", "The slab is bare and stoichiometric. A learned potential (PET-OMat) chose its cut and starting positions, from which r²SCAN relaxed it, with its middle held. A reconstruction may have been missed.", "The remaining notes are on the crystal's structure and ground state.", "r²SCAN puts Cu's and Ag's filled d levels too high, so such a compound's gap is typically 0.6 to 1.1 eV too narrow, and can close."], "caution": "The crystal's structure or ground state is in some doubt; see the notes after the results.", "values": {"surface_energy_J_per_m2": 0.66, "ionisation_energy_eV": 5.36, "electron_affinity_eV": 4.7, "ionisation_energy_hse06_eV": 5.81, "electron_affinity_hse06_eV": 4.48, "gap_at_face_eV": 0.55, "empty_surface_states_below_conduction_bottom_eV": 0.11, "tensile_surface_stress_averaged_over_directions_N_per_m": 1.2, "outer_atoms_move_out_from_slab_middle_A": {"Cu": -0.39, "Bi": -0.27, "S": {"least": 0.0, "greatest": 0.25}, "Pd": -0.19}}, "structure": {"cell": {"a": 4.981, "b": 7.69, "c": 12.779}, "sites": [["Bi", "4a", 0.0724, 0.1201, 0.128], ["Cu", "4a", 0.0239, 0.1192, 0.4371], ["Pd", "4a", 0.0046, 0.6311, 0.7507], ["S", "4a", 0.2279, 0.6342, 0.9148], ["S", "4a", 0.2292, 0.1261, 0.9114], ["S", "4a", 0.2433, 0.3801, 0.7039]], "relaxed_in": "r²SCAN", "starting_structure": "a calculated one from the Open Quantum Materials Database", "slab": {"atoms": 72, "thickness_A": 23.1, "surface_cell": {"a": 4.98, "b": 12.78, "gamma": 90.0}}}, "ground_state": {"method": "r²SCAN", "program": "dft", "energy_above_hull_meV_per_atom": 0, "magnetic_order": "none"}, "notes_on_the_results": {"notes": ["The values leave out spin–orbit coupling, which takes the crystal's gap from 0.66 to 0.58 eV, and can move both band edges.", "Another cut of this face gives 0.66 J/m².", "The remaining notes are on the crystal's structure and ground state.", "The ground state's band edges weren't searched for again with spin–orbit coupling, so its gap with that may be too wide."]}, "run_times": {"this_property": ["The learned potential PET-OMat, first guess at the structure, which DFT may not use (24 atoms): 8 s on 4 vCPUs (Intel Xeon).", "The learned potential PET-OMat, screening and relaxations of candidate slabs, 4 runs: from 60 s (at most 128 atoms, 1 face) to 8.4 min (at most 128 atoms, 15 faces) on 16 vCPUs (AMD EPYC), summing to 14 min.", "r²SCAN relaxation in a fixed cell (24 atoms, 15 k-points, cell with vacuum, 5 steps): 47 s on 4 vCPUs (AMD EPYC 9R45).", "r²SCAN relaxation in a fixed cell, 9 runs (cell with vacuum): from 34 s (48 atoms, 15 k-points, 5 steps) to 10 min (120 atoms, 6 k-points, 5 steps) on 16 vCPUs, summing to 21 min.", "r²SCAN single point, 3 runs (24 atoms): from 36 s (24 k-points, cell with vacuum) to 66 s (72 k-points) on 4 vCPUs, summing to 2.5 min.", "r²SCAN single point, 15 runs: from 14 s (48 atoms, 8 k-points, cell with vacuum) to 4.7 min (120 atoms, 12 k-points, cell with vacuum) on 16 vCPUs, summing to 19 min.", "r²SCAN single point with band energies, 5 runs (cell with vacuum): from 52 s (48 atoms, 24 k-points, bands at 22 k-points) to 5.2 min (120 atoms, 12 k-points, bands at 14 k-points) on 16 vCPUs (AMD EPYC), summing to 15 min.", "r²SCAN single point with band energies, 2 runs (24 atoms, bands at 1 k-point): 23 s (54 k-points) and 24 s (48 k-points) on 4 vCPUs (AMD EPYC).", "HSE06 single point with band energies (24 atoms, 54 k-points, bands at 3 k-points): 96 s on 32 vCPUs (Intel Xeon).", "HSE06 single point, 5 runs (cell with vacuum): from 2.4 min (24 atoms, 12 k-points) to 17 min (72 atoms, 6 k-points) on 16 vCPUs, summing to 45 min.", "Together these used 31 vCPU-hours.", "These runs were for 5 cuts of its faces together."]}}